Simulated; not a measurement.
{"formula": "BaV6O11", "space_group": "Cmcm", "property": "a calculation that gave no result", "of": {"calculation": "a core-hole calculation", "settings": {"element": "O", "functional": "hse06"}}, "method": {"name": "a core-hole calculation in HSE06, for the crystal as relaxed in r²SCAN+U (U = 1 eV on V)", "program": "dft"}, "notes": ["The remaining notes are on the crystal's structure and ground state.", "In our tests on oxides, the gap in r²SCAN with a U missed measured ones by 0.5 eV on average, and was about as often too wide as too narrow.", "r²SCAN+U can choose the wrong magnetic order, or give one to a crystal that really has none.", "With a U, an order of the d orbitals can distort a crystal far more than it really does."], "structure": {"cell": {"a": 5.801, "b": 10.159, "c": 13.315}, "sites": [["Ba", "4c", 0, 0.1692, 0.25], ["V", "4a", 0, 0, 0], ["V", "4c", 0, 0.834, 0.25], ["V", "8d", 0.25, 0.25, 0], ["V", "8f", 0, 0.4965, 0.6469], ["O", "4c", 0, 0.6529, 0.25], ["O", "8f", 0, 0.1716, 0.5847], ["O", "8f", 0, 0.3262, 0.0765], ["O", "8g", 0.2212, 0.4279, 0.25], ["O", "16h", 0.2429, 0.0885, 0.0783]], "relaxed_in": "r²SCAN+U (U = 1 eV on V)", "starting_structure": "a calculated one from the Materials Project"}, "ground_state": {"method": "r²SCAN+U", "program": "dft", "energy_above_hull_meV_per_atom": 10, "magnetic_order": "ferromagnetic"}, "notes_on_the_results": {"notes": ["The supercell needed more memory than a run is given here.", "The remaining notes are on the crystal's structure and ground state.", "The crystal's relaxation began in space group P6_3/mmc with 36 atoms in the primitive cell, and didn't keep that symmetry."]}, "run_times": {"this_calculation": ["HSE06 single point (36 atoms, 24 k-points, spin-polarised): 18 min on 16 vCPUs (AMD EPYC).", "PBEsol+U DFPT permittivity and Born charges with their ground state (36 atoms, 108 k-points, further k-points of its own for the field's response, spin-polarised): 16 min on 16 vCPUs (AMD EPYC).", "pydefect, image-charge correction: 2 s on 4 vCPUs (AMD EPYC).", "HSE06 ΔSCF core-level binding energy from a ground state and a core-hole run, 2 runs (108 atoms, 8 k-points, spin-polarised): 4.5 to 5.6 h each on 32 vCPUs (Intel Xeon).", "HSE06 ΔSCF core-level binding energy from a ground state and a core-hole run, out of memory (108 atoms, 8 k-points, spin-polarised): 21 s on 32 vCPUs (AMD EPYC).", "Together these used 334 vCPU-hours."]}}